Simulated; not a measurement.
{"series": "A molecule breaks one of a surface atom's bonds (the proton's relay: none; the surface: Ge(111), with one Br on each top Ge atom; the site: 1; the bond: to *Ge (a back bond); the atom's end groups: Br; the atom's bonds to the solid: 3)", "what_changes": "the etchant", "about": "These values are gathered from the members' own records, and the series may have further members that aren't given here. A pair of members is compared in the methods that have both. The methods disagree on it if two put it in opposite orders, each by more than any stated margin, and it's otherwise too close to tell if one is within that margin. Signs are counted likewise. A percentage is null where the mean size is within the margin. Agreement between methods doesn't show that they're right.", "quantities": [{"quantity": "the barrier from the lowest earlier minimum on the surface to the saddle, in eV", "methods_and_checks": [{"for": ["Cl₂", "F₂"], "about": "Plane-wave PAW DFT on slabs in the DFT code, with no zero-point terms. A learned potential proposed the structures, r²SCAN+rVV10 converged them, and any other method is a single point on those. Where 17 saddles from the same search were set against experiments, mostly for small molecules on silicon and metals, r²SCAN+rVV10's energy from the gas was off by 0.38 eV on average (70% of their mean size), and too low in 16. Against seven measured activation energies of eliminations from silanes, halodisilanes and germanes in the gas, r²SCAN+rVV10 with zero-point terms was off by 0.18 eV on average (8%), and missed our mark on the changes between like reactions (0.28 eV off, or about 100% of their mean size). On those molecules ωB97M-V (7%) and CCSD(T) (5%) met our marks. The highest step of one atom's removal didn't predict the measured activation energies of eight whole etches of Si and SiO₂, and missed our mark. Three of those, all by halogens or their atoms, had a stage for which no path to a stable product was found, and the other five were off by 0.8 eV on average (about 80%). RPBE has no dispersion term, so can put a state that dispersion binds, as it does a large adsorbed molecule, far too high. The methods' agreement is therefore also counted without it."}, {"for": ["HCl", "H₂O"], "about": "Plane-wave PAW DFT on slabs in the DFT code, with no zero-point terms. A learned potential proposed the structures, r²SCAN+rVV10 converged them, and any other method is a single point on those. Where 17 saddles from the same search were set against experiments, mostly for small molecules on silicon and metals, r²SCAN+rVV10's energy from the gas was off by 0.38 eV on average (70% of their mean size), and too low in 16. Against seven measured activation energies of eliminations from silanes, halodisilanes and germanes in the gas, r²SCAN+rVV10 with zero-point terms was off by 0.18 eV on average (8%), and missed our mark on the changes between like reactions (0.28 eV off, or about 100% of their mean size). On those molecules ωB97M-V (7%) and CCSD(T) (5%) met our marks. The highest step of one atom's removal didn't predict the measured activation energies of eight whole etches of Si and SiO₂, and missed our mark. Three of those, all by halogens or their atoms, had a stage for which no path to a stable product was found, and the other five were off by 0.8 eV on average (about 80%). RPBE has no dispersion term, so can put a state that dispersion binds, as it does a large adsorbed molecule, far too high. The methods' agreement is therefore also counted without it. A value “on a cluster” is a hybrid's on the slab, corrected to the named method on a cluster that is cut from it, and so isn't independent of that hybrid's."}], "members": [{"member": "Cl₂", "note": "No path was found. A search for the etchant's first reaction there has a record of its own."}, {"member": "F₂", "note": "The etchant first binds elsewhere (Ge52–F74), so the path includes its moves there and back."}, {"member": "HCl", "r²SCAN+rVV10": 3.31, "HSE06-D3(BJ)": 3.38, "rev-vdW-DF2": 3.15, "RPBE": 3.9, "ωB97M-V on a cluster": 3.6}, {"member": "H₂O", "r²SCAN+rVV10": 2.63, "HSE06-D3(BJ)": 2.86, "rev-vdW-DF2": 2.55, "RPBE": 3.09, "ωB97M-V on a cluster": 2.88}], "agreement": {"margin": 0.03, "all methods but RPBE and ωB97M-V on a cluster": {"on_each_member's_sign": {"agree": 2, "disagree": 0}, "on_each_pair's_order": {"agree": 1, "disagree": 0}}, "all methods": {"on_each_member's_sign": {"agree": 2, "disagree": 0}, "on_each_pair's_order": {"agree": 1, "disagree": 0}}, "HSE06-D3(BJ) against r²SCAN+rVV10": {"on_each_member's_sign": {"agree": 2, "disagree": 0}, "on_each_pair's_order": {"agree": 1, "disagree": 0}, "mean_difference": 0.15, "mean_absolute_difference_as_percent_of_the_mean_size": 5.1, "mean_absolute_difference_in_changes_between_members_as_percent_of_their_mean_size": 23.5}, "rev-vdW-DF2 against r²SCAN+rVV10": {"on_each_member's_sign": {"agree": 2, "disagree": 0}, "on_each_pair's_order": {"agree": 1, "disagree": 0}, "mean_difference": -0.12, "mean_absolute_difference_as_percent_of_the_mean_size": 4.0, "mean_absolute_difference_in_changes_between_members_as_percent_of_their_mean_size": 11.8}, "RPBE against r²SCAN+rVV10": {"on_each_member's_sign": {"agree": 2, "disagree": 0}, "on_each_pair's_order": {"agree": 1, "disagree": 0}, "mean_difference": 0.525, "mean_absolute_difference_as_percent_of_the_mean_size": 17.7, "mean_absolute_difference_in_changes_between_members_as_percent_of_their_mean_size": 19.1}, "ωB97M-V on a cluster against r²SCAN+rVV10": {"on_each_member's_sign": {"agree": 2, "disagree": 0}, "on_each_pair's_order": {"agree": 1, "disagree": 0}, "mean_difference": 0.27, "mean_absolute_difference_as_percent_of_the_mean_size": 9.1, "mean_absolute_difference_in_changes_between_members_as_percent_of_their_mean_size": 5.9}}}, {"quantity": "the largest rise on the whole way from the reactants to the products, any desorption included, in eV", "methods_and_checks": [{"for": ["Cl₂", "F₂"], "about": "Plane-wave PAW DFT on slabs in the DFT code, with no zero-point terms. A learned potential proposed the structures, r²SCAN+rVV10 converged them, and any other method is a single point on those. Where 17 saddles from the same search were set against experiments, mostly for small molecules on silicon and metals, r²SCAN+rVV10's energy from the gas was off by 0.38 eV on average (70% of their mean size), and too low in 16. Against seven measured activation energies of eliminations from silanes, halodisilanes and germanes in the gas, r²SCAN+rVV10 with zero-point terms was off by 0.18 eV on average (8%), and missed our mark on the changes between like reactions (0.28 eV off, or about 100% of their mean size). On those molecules ωB97M-V (7%) and CCSD(T) (5%) met our marks. The highest step of one atom's removal didn't predict the measured activation energies of eight whole etches of Si and SiO₂, and missed our mark. Three of those, all by halogens or their atoms, had a stage for which no path to a stable product was found, and the other five were off by 0.8 eV on average (about 80%). RPBE has no dispersion term, so can put a state that dispersion binds, as it does a large adsorbed molecule, far too high. The methods' agreement is therefore also counted without it."}, {"for": ["HCl", "H₂O"], "about": "Plane-wave PAW DFT on slabs in the DFT code, with no zero-point terms. A learned potential proposed the structures, r²SCAN+rVV10 converged them, and any other method is a single point on those. Where 17 saddles from the same search were set against experiments, mostly for small molecules on silicon and metals, r²SCAN+rVV10's energy from the gas was off by 0.38 eV on average (70% of their mean size), and too low in 16. Against seven measured activation energies of eliminations from silanes, halodisilanes and germanes in the gas, r²SCAN+rVV10 with zero-point terms was off by 0.18 eV on average (8%), and missed our mark on the changes between like reactions (0.28 eV off, or about 100% of their mean size). On those molecules ωB97M-V (7%) and CCSD(T) (5%) met our marks. The highest step of one atom's removal didn't predict the measured activation energies of eight whole etches of Si and SiO₂, and missed our mark. Three of those, all by halogens or their atoms, had a stage for which no path to a stable product was found, and the other five were off by 0.8 eV on average (about 80%). RPBE has no dispersion term, so can put a state that dispersion binds, as it does a large adsorbed molecule, far too high. The methods' agreement is therefore also counted without it. A value “on a cluster” is a hybrid's on the slab, corrected to the named method on a cluster that is cut from it, and so isn't independent of that hybrid's."}], "members": [{"member": "Cl₂", "note": "No path was found. A search for the etchant's first reaction there has a record of its own."}, {"member": "F₂", "note": "The etchant first binds elsewhere (Ge52–F74), so the path includes its moves there and back."}, {"member": "HCl", "r²SCAN+rVV10": 3.31, "HSE06-D3(BJ)": 3.38, "rev-vdW-DF2": 3.15, "RPBE": 3.94, "ωB97M-V on a cluster": 3.6}, {"member": "H₂O", "r²SCAN+rVV10": 2.63, "HSE06-D3(BJ)": 2.86, "rev-vdW-DF2": 2.55, "RPBE": 3.12, "ωB97M-V on a cluster": 2.88}], "agreement": {"margin": 0.03, "all methods but RPBE and ωB97M-V on a cluster": {"on_each_member's_sign": {"agree": 2, "disagree": 0}, "on_each_pair's_order": {"agree": 1, "disagree": 0}}, "all methods": {"on_each_member's_sign": {"agree": 2, "disagree": 0}, "on_each_pair's_order": {"agree": 1, "disagree": 0}}, "HSE06-D3(BJ) against r²SCAN+rVV10": {"on_each_member's_sign": {"agree": 2, "disagree": 0}, "on_each_pair's_order": {"agree": 1, "disagree": 0}, "mean_difference": 0.15, "mean_absolute_difference_as_percent_of_the_mean_size": 5.1, "mean_absolute_difference_in_changes_between_members_as_percent_of_their_mean_size": 23.5}, "rev-vdW-DF2 against r²SCAN+rVV10": {"on_each_member's_sign": {"agree": 2, "disagree": 0}, "on_each_pair's_order": {"agree": 1, "disagree": 0}, "mean_difference": -0.12, "mean_absolute_difference_as_percent_of_the_mean_size": 4.0, "mean_absolute_difference_in_changes_between_members_as_percent_of_their_mean_size": 11.8}, "RPBE against r²SCAN+rVV10": {"on_each_member's_sign": {"agree": 2, "disagree": 0}, "on_each_pair's_order": {"agree": 1, "disagree": 0}, "mean_difference": 0.56, "mean_absolute_difference_as_percent_of_the_mean_size": 18.9, "mean_absolute_difference_in_changes_between_members_as_percent_of_their_mean_size": 20.6}, "ωB97M-V on a cluster against r²SCAN+rVV10": {"on_each_member's_sign": {"agree": 2, "disagree": 0}, "on_each_pair's_order": {"agree": 1, "disagree": 0}, "mean_difference": 0.27, "mean_absolute_difference_as_percent_of_the_mean_size": 9.1, "mean_absolute_difference_in_changes_between_members_as_percent_of_their_mean_size": 5.9}}}, {"quantity": "the saddle's energy from the gas, in eV", "methods_and_checks": [{"for": ["Cl₂", "F₂"], "about": "Plane-wave PAW DFT on slabs in the DFT code, with no zero-point terms. A learned potential proposed the structures, r²SCAN+rVV10 converged them, and any other method is a single point on those. Where 17 saddles from the same search were set against experiments, mostly for small molecules on silicon and metals, r²SCAN+rVV10's energy from the gas was off by 0.38 eV on average (70% of their mean size), and too low in 16. Against seven measured activation energies of eliminations from silanes, halodisilanes and germanes in the gas, r²SCAN+rVV10 with zero-point terms was off by 0.18 eV on average (8%), and missed our mark on the changes between like reactions (0.28 eV off, or about 100% of their mean size). On those molecules ωB97M-V (7%) and CCSD(T) (5%) met our marks. The highest step of one atom's removal didn't predict the measured activation energies of eight whole etches of Si and SiO₂, and missed our mark. Three of those, all by halogens or their atoms, had a stage for which no path to a stable product was found, and the other five were off by 0.8 eV on average (about 80%). RPBE has no dispersion term, so can put a state that dispersion binds, as it does a large adsorbed molecule, far too high. The methods' agreement is therefore also counted without it."}, {"for": ["HCl", "H₂O"], "about": "Plane-wave PAW DFT on slabs in the DFT code, with no zero-point terms. A learned potential proposed the structures, r²SCAN+rVV10 converged them, and any other method is a single point on those. Where 17 saddles from the same search were set against experiments, mostly for small molecules on silicon and metals, r²SCAN+rVV10's energy from the gas was off by 0.38 eV on average (70% of their mean size), and too low in 16. Against seven measured activation energies of eliminations from silanes, halodisilanes and germanes in the gas, r²SCAN+rVV10 with zero-point terms was off by 0.18 eV on average (8%), and missed our mark on the changes between like reactions (0.28 eV off, or about 100% of their mean size). On those molecules ωB97M-V (7%) and CCSD(T) (5%) met our marks. The highest step of one atom's removal didn't predict the measured activation energies of eight whole etches of Si and SiO₂, and missed our mark. Three of those, all by halogens or their atoms, had a stage for which no path to a stable product was found, and the other five were off by 0.8 eV on average (about 80%). RPBE has no dispersion term, so can put a state that dispersion binds, as it does a large adsorbed molecule, far too high. The methods' agreement is therefore also counted without it. A value “on a cluster” is a hybrid's on the slab, corrected to the named method on a cluster that is cut from it, and so isn't independent of that hybrid's."}], "members": [{"member": "Cl₂", "note": "No path was found. A search for the etchant's first reaction there has a record of its own."}, {"member": "F₂", "note": "The etchant first binds elsewhere (Ge52–F74), so the path includes its moves there and back."}, {"member": "HCl", "r²SCAN+rVV10": 3.12, "HSE06-D3(BJ)": 3.18, "rev-vdW-DF2": 2.99, "RPBE": 3.94, "ωB97M-V on a cluster": 3.42}, {"member": "H₂O", "r²SCAN+rVV10": 2.46, "HSE06-D3(BJ)": 2.71, "rev-vdW-DF2": 2.43, "RPBE": 3.12, "ωB97M-V on a cluster": 2.75}], "agreement": {"margin": 0.03, "all methods but RPBE and ωB97M-V on a cluster": {"on_each_member's_sign": {"agree": 2, "disagree": 0}, "on_each_pair's_order": {"agree": 1, "disagree": 0}}, "all methods": {"on_each_member's_sign": {"agree": 2, "disagree": 0}, "on_each_pair's_order": {"agree": 1, "disagree": 0}}, "HSE06-D3(BJ) against r²SCAN+rVV10": {"on_each_member's_sign": {"agree": 2, "disagree": 0}, "on_each_pair's_order": {"agree": 1, "disagree": 0}, "mean_difference": 0.155, "mean_absolute_difference_as_percent_of_the_mean_size": 5.6, "mean_absolute_difference_in_changes_between_members_as_percent_of_their_mean_size": 28.8}, "rev-vdW-DF2 against r²SCAN+rVV10": {"on_each_member's_sign": {"agree": 2, "disagree": 0}, "on_each_pair's_order": {"agree": 1, "disagree": 0}, "mean_difference": -0.08, "mean_absolute_difference_as_percent_of_the_mean_size": 2.9, "mean_absolute_difference_in_changes_between_members_as_percent_of_their_mean_size": 15.2}, "RPBE against r²SCAN+rVV10": {"on_each_member's_sign": {"agree": 2, "disagree": 0}, "on_each_pair's_order": {"agree": 1, "disagree": 0}, "mean_difference": 0.74, "mean_absolute_difference_as_percent_of_the_mean_size": 26.5, "mean_absolute_difference_in_changes_between_members_as_percent_of_their_mean_size": 24.2}, "ωB97M-V on a cluster against r²SCAN+rVV10": {"on_each_member's_sign": {"agree": 2, "disagree": 0}, "on_each_pair's_order": {"agree": 1, "disagree": 0}, "mean_difference": 0.295, "mean_absolute_difference_as_percent_of_the_mean_size": 10.6, "mean_absolute_difference_in_changes_between_members_as_percent_of_their_mean_size": 1.5}}}, {"quantity": "the reaction energy, in eV", "methods_and_checks": [{"for": ["Cl₂", "F₂"], "about": "Plane-wave PAW DFT on slabs in the DFT code, with no zero-point terms. A learned potential proposed the structures, r²SCAN+rVV10 converged them, and any other method is a single point on those. Where 17 saddles from the same search were set against experiments, mostly for small molecules on silicon and metals, r²SCAN+rVV10's energy from the gas was off by 0.38 eV on average (70% of their mean size), and too low in 16. Against seven measured activation energies of eliminations from silanes, halodisilanes and germanes in the gas, r²SCAN+rVV10 with zero-point terms was off by 0.18 eV on average (8%), and missed our mark on the changes between like reactions (0.28 eV off, or about 100% of their mean size). On those molecules ωB97M-V (7%) and CCSD(T) (5%) met our marks. The highest step of one atom's removal didn't predict the measured activation energies of eight whole etches of Si and SiO₂, and missed our mark. Three of those, all by halogens or their atoms, had a stage for which no path to a stable product was found, and the other five were off by 0.8 eV on average (about 80%). RPBE has no dispersion term, so can put a state that dispersion binds, as it does a large adsorbed molecule, far too high. The methods' agreement is therefore also counted without it."}, {"for": ["HCl", "H₂O"], "about": "Plane-wave PAW DFT on slabs in the DFT code, with no zero-point terms. A learned potential proposed the structures, r²SCAN+rVV10 converged them, and any other method is a single point on those. Where 17 saddles from the same search were set against experiments, mostly for small molecules on silicon and metals, r²SCAN+rVV10's energy from the gas was off by 0.38 eV on average (70% of their mean size), and too low in 16. Against seven measured activation energies of eliminations from silanes, halodisilanes and germanes in the gas, r²SCAN+rVV10 with zero-point terms was off by 0.18 eV on average (8%), and missed our mark on the changes between like reactions (0.28 eV off, or about 100% of their mean size). On those molecules ωB97M-V (7%) and CCSD(T) (5%) met our marks. The highest step of one atom's removal didn't predict the measured activation energies of eight whole etches of Si and SiO₂, and missed our mark. Three of those, all by halogens or their atoms, had a stage for which no path to a stable product was found, and the other five were off by 0.8 eV on average (about 80%). RPBE has no dispersion term, so can put a state that dispersion binds, as it does a large adsorbed molecule, far too high. The methods' agreement is therefore also counted without it. A value “on a cluster” is a hybrid's on the slab, corrected to the named method on a cluster that is cut from it, and so isn't independent of that hybrid's."}], "members": [{"member": "Cl₂", "note": "Its own record lists a doubt. A search for the etchant's first reaction there has a record of its own. It's to the lowest product found. In the lowest product Cl74 lies 2.6 Å under Ge46, where it may not get directly from the gas. ", "r²SCAN+rVV10": 0.56, "HSE06-D3(BJ)": 0.63, "rev-vdW-DF2": 0.41, "RPBE": 1.64}, {"member": "F₂", "note": "Its own record lists a doubt.", "r²SCAN+rVV10": -5.01, "HSE06-D3(BJ)": -4.61, "rev-vdW-DF2": -4.74, "RPBE": -3.94}, {"member": "HCl", "r²SCAN+rVV10": 1.77, "HSE06-D3(BJ)": 1.77, "rev-vdW-DF2": 1.73, "RPBE": 2.59, "ωB97M-V on a cluster": 1.74}, {"member": "H₂O", "r²SCAN+rVV10": 1.31, "HSE06-D3(BJ)": 1.5, "rev-vdW-DF2": 1.34, "RPBE": 1.99, "ωB97M-V on a cluster": 1.38}], "agreement": {"margin": 0.03, "all methods but RPBE and ωB97M-V on a cluster": {"on_each_member's_sign": {"agree": 4, "disagree": 0}, "on_each_pair's_order": {"agree": 6, "disagree": 0}}, "all methods": {"on_each_member's_sign": {"agree": 4, "disagree": 0}, "on_each_pair's_order": {"agree": 6, "disagree": 0}}, "HSE06-D3(BJ) against r²SCAN+rVV10": {"on_each_member's_sign": {"agree": 4, "disagree": 0}, "on_each_pair's_order": {"agree": 6, "disagree": 0}, "mean_difference": 0.165, "mean_absolute_difference_as_percent_of_the_mean_size": 7.6, "mean_absolute_difference_in_changes_between_members_as_percent_of_their_mean_size": 6.3}, "rev-vdW-DF2 against r²SCAN+rVV10": {"on_each_member's_sign": {"agree": 4, "disagree": 0}, "on_each_pair's_order": {"agree": 6, "disagree": 0}, "mean_difference": 0.0275, "mean_absolute_difference_as_percent_of_the_mean_size": 5.7, "mean_absolute_difference_in_changes_between_members_as_percent_of_their_mean_size": 6.3}, "RPBE against r²SCAN+rVV10": {"on_each_member's_sign": {"agree": 4, "disagree": 0}, "on_each_pair's_order": {"agree": 6, "disagree": 0}, "mean_difference": 0.912, "mean_absolute_difference_as_percent_of_the_mean_size": 42.2, "mean_absolute_difference_in_changes_between_members_as_percent_of_their_mean_size": 6.9}, "ωB97M-V on a cluster against r²SCAN+rVV10": {"on_each_member's_sign": {"agree": 2, "disagree": 0}, "on_each_pair's_order": {"agree": 1, "disagree": 0}, "mean_difference": 0.02, "mean_absolute_difference_as_percent_of_the_mean_size": 3.2, "mean_absolute_difference_in_changes_between_members_as_percent_of_their_mean_size": 21.7}}}, {"quantity": "the adsorption energy, in eV", "methods_and_checks": [{"for": ["F₂"], "about": "Plane-wave PAW DFT on slabs in the DFT code, with no zero-point terms. A learned potential proposed the structures, r²SCAN+rVV10 converged them, and any other method is a single point on those. Where 17 saddles from the same search were set against experiments, mostly for small molecules on silicon and metals, r²SCAN+rVV10's energy from the gas was off by 0.38 eV on average (70% of their mean size), and too low in 16. Against seven measured activation energies of eliminations from silanes, halodisilanes and germanes in the gas, r²SCAN+rVV10 with zero-point terms was off by 0.18 eV on average (8%), and missed our mark on the changes between like reactions (0.28 eV off, or about 100% of their mean size). On those molecules ωB97M-V (7%) and CCSD(T) (5%) met our marks. The highest step of one atom's removal didn't predict the measured activation energies of eight whole etches of Si and SiO₂, and missed our mark. Three of those, all by halogens or their atoms, had a stage for which no path to a stable product was found, and the other five were off by 0.8 eV on average (about 80%). RPBE has no dispersion term, so can put a state that dispersion binds, as it does a large adsorbed molecule, far too high. The methods' agreement is therefore also counted without it."}, {"for": ["HCl", "H₂O"], "about": "Plane-wave PAW DFT on slabs in the DFT code, with no zero-point terms. A learned potential proposed the structures, r²SCAN+rVV10 converged them, and any other method is a single point on those. Where 17 saddles from the same search were set against experiments, mostly for small molecules on silicon and metals, r²SCAN+rVV10's energy from the gas was off by 0.38 eV on average (70% of their mean size), and too low in 16. Against seven measured activation energies of eliminations from silanes, halodisilanes and germanes in the gas, r²SCAN+rVV10 with zero-point terms was off by 0.18 eV on average (8%), and missed our mark on the changes between like reactions (0.28 eV off, or about 100% of their mean size). On those molecules ωB97M-V (7%) and CCSD(T) (5%) met our marks. The highest step of one atom's removal didn't predict the measured activation energies of eight whole etches of Si and SiO₂, and missed our mark. Three of those, all by halogens or their atoms, had a stage for which no path to a stable product was found, and the other five were off by 0.8 eV on average (about 80%). RPBE has no dispersion term, so can put a state that dispersion binds, as it does a large adsorbed molecule, far too high. The methods' agreement is therefore also counted without it. A value “on a cluster” is a hybrid's on the slab, corrected to the named method on a cluster that is cut from it, and so isn't independent of that hybrid's."}], "members": [{"member": "F₂", "note": "Its own record lists a doubt.", "r²SCAN+rVV10": -0.15, "HSE06-D3(BJ)": 0.05, "rev-vdW-DF2": -0.19, "RPBE": 0.01}, {"member": "HCl", "r²SCAN+rVV10": -0.19, "HSE06-D3(BJ)": -0.2, "rev-vdW-DF2": -0.16, "RPBE": 0.04, "ωB97M-V on a cluster": -0.18}, {"member": "H₂O", "r²SCAN+rVV10": -0.17, "HSE06-D3(BJ)": -0.14, "rev-vdW-DF2": -0.13, "RPBE": 0.04, "ωB97M-V on a cluster": -0.13}], "agreement": {"margin": 0.03, "all methods but RPBE and ωB97M-V on a cluster": {"on_each_member's_sign": {"agree": 2, "disagree": 1}, "on_each_pair's_order": {"agree": 0, "disagree": 1, "too_close_to_tell": 2}}, "all methods": {"on_each_member's_sign": {"agree": 0, "disagree": 3}, "on_each_pair's_order": {"agree": 0, "disagree": 1, "too_close_to_tell": 2}}, "HSE06-D3(BJ) against r²SCAN+rVV10": {"on_each_member's_sign": {"agree": 2, "disagree": 1}, "on_each_pair's_order": {"agree": 1, "disagree": 0, "too_close_to_tell": 2}, "mean_difference": 0.0733, "mean_absolute_difference_as_percent_of_the_mean_size": 47.1, "mean_absolute_difference_in_changes_between_members_as_percent_of_their_mean_size": null}, "rev-vdW-DF2 against r²SCAN+rVV10": {"on_each_member's_sign": {"agree": 3, "disagree": 0}, "on_each_pair's_order": {"agree": 0, "disagree": 0, "too_close_to_tell": 3}, "mean_difference": 0.01, "mean_absolute_difference_as_percent_of_the_mean_size": 21.6, "mean_absolute_difference_in_changes_between_members_as_percent_of_their_mean_size": null}, "RPBE against r²SCAN+rVV10": {"on_each_member's_sign": {"agree": 0, "disagree": 2, "too_close_to_tell": 1}, "on_each_pair's_order": {"agree": 0, "disagree": 0, "too_close_to_tell": 3}, "mean_difference": 0.2, "mean_absolute_difference_as_percent_of_the_mean_size": 117.6, "mean_absolute_difference_in_changes_between_members_as_percent_of_their_mean_size": null}, "ωB97M-V on a cluster against r²SCAN+rVV10": {"on_each_member's_sign": {"agree": 2, "disagree": 0}, "on_each_pair's_order": {"agree": 0, "disagree": 0, "too_close_to_tell": 1}, "mean_difference": 0.025, "mean_absolute_difference_as_percent_of_the_mean_size": 13.9, "mean_absolute_difference_in_changes_between_members_as_percent_of_their_mean_size": null}}}]}